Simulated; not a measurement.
{"series": "the reactions of one O vacancy (at O207, a vacancy of O) in a stack of Al₂O₃ on GaN(0001), by the reagent", "what_changes": "the reagent", "about": "These values are gathered from the members' own records, and the series may have further members that aren't given here. A pair of members is compared in the methods that have both. The methods disagree on it if two put it in opposite orders, each by more than any stated margin, and it's otherwise too close to tell if one is within that margin. Signs are counted likewise. A percentage is null where the mean size is within the margin. Agreement between methods doesn't show that they're right.", "quantities": [{"quantity": "the barrier from the start, in eV", "methods_and_checks": [{"for": ["H that leaves", "a proton that strips its H"], "about": "Plane-wave PAW DFT, with waves that fade out about a cutoff of 510 eV and end at 561, the one k-point (¼, ¼, ¼) and 0.01 eV of Gaussian smearing. A learned potential proposed each route, and r²SCAN and HSE06 each relaxed its ends and its elastic band, unless a member's note says otherwise. The other hybrids are single points on HSE06's path, and the other functionals on r²SCAN's. Each member has its own lowest route, so the partner atoms can differ, as well as what the series changes. A route has a start and an end. Each is this route's own local minimum, with the reactants or the products side by side, and their lowest form can lie well under it. Against 10 measured activation energies of H₂'s reaction with dangling bonds and of the H's loss, with zero-point terms, HSE06 was 0.35 eV off on average (16% of their size). That missed our marks, but beat predicting no change between like cases. The others' mean misses were: HISS 0.36 eV (17%), r²SCAN 0.39 eV (18%). At the Si and Ge of a channel, its barriers counted from H₂ in the gas were on average 0.33 eV too low (21%), and its energies to free an H atom 0.48 eV too high (18%). Some of the measured barriers count from H₂ dissolved in the oxide, which could move that first error by 0.1 eV (6%) either way. Those are all in Si, SiGe, SiC or SiO₂, and no other material's, passivant's or step's energy was checked. On Al₂O₃ on GaN(0001): The disorder of so small a cell leaves a built-in field of about 0.9 V/nm in the film, in HSE06, which shifts its levels with depth. The Al₂O₃ has partly ordered, following the crystal, with its O in five planes, so it is no true glass, though its band edges are taken as the glass's."}, {"for": ["H₂"], "about": "Plane-wave PAW DFT, with waves that fade out about a cutoff of 510 eV and end at 561, the one k-point (¼, ¼, ¼) and 0.01 eV of Gaussian smearing. A learned potential proposed each route, and r²SCAN and HSE06 each relaxed its ends and its elastic band, unless a member's note says otherwise. The other hybrids are single points on HSE06's path, and the other functionals on r²SCAN's. Each member has its own lowest route, so the partner atoms can differ, as well as what the series changes. A route has a start and an end. Each is this route's own local minimum, with the reactants or the products side by side, and their lowest form can lie well under it. A site alone was relaxed once from the clean stack's structure, with no search for lower forms. Against 10 measured activation energies of H₂'s reaction with dangling bonds and of the H's loss, with zero-point terms, HSE06 was 0.35 eV off on average (16% of their size). That missed our marks, but beat predicting no change between like cases. The others' mean misses were: HISS 0.36 eV (17%), r²SCAN 0.39 eV (18%). At the Si and Ge of a channel, its barriers counted from H₂ in the gas were on average 0.33 eV too low (21%), and its energies to free an H atom 0.48 eV too high (18%). Some of the measured barriers count from H₂ dissolved in the oxide, which could move that first error by 0.1 eV (6%) either way. Those are all in Si, SiGe, SiC or SiO₂, and no other material's, passivant's or step's energy was checked. On Al₂O₃ on GaN(0001): The disorder of so small a cell leaves a built-in field of about 0.9 V/nm in the film, in HSE06, which shifts its levels with depth. The Al₂O₃ has partly ordered, following the crystal, with its O in five planes, so it is no true glass, though its band edges are taken as the glass's."}], "members": [{"member": "H that leaves", "note": "The step is H in the O vacancy → the vacancy + H on a nearby anion, in a cell of charge +1.", "HSE06": 2.03, "HISS": 2.32, "r²SCAN": 2.05}, {"member": "H₂", "note": "The step is the O vacancy + H₂ → 2 H on its cations.", "HSE06": 1.05, "HISS": 1.1, "r²SCAN": 0.98, "r²SCAN+rVV10": 0.99, "RPBE": 1.08}, {"member": "a proton that strips its H", "note": "The step is H in the O vacancy + H on a nearby anion → the vacancy + H₂, in a cell of charge +2.", "HSE06": 1.19, "HISS": 1.3, "r²SCAN": 1.01}], "agreement": {"margin": 0.05, "all methods": {"on_each_member's_sign": {"agree": 3, "disagree": 0}, "on_each_pair's_order": {"agree": 2, "disagree": 0, "too_close_to_tell": 1}}, "HISS against HSE06": {"on_each_member's_sign": {"agree": 3, "disagree": 0}, "on_each_pair's_order": {"agree": 3, "disagree": 0}, "mean_difference": 0.15, "mean_absolute_difference_as_percent_of_the_mean_size": 10.5, "mean_absolute_difference_in_changes_between_members_as_percent_of_their_mean_size": 24.5}, "r²SCAN against HSE06": {"on_each_member's_sign": {"agree": 3, "disagree": 0}, "on_each_pair's_order": {"agree": 2, "disagree": 0, "too_close_to_tell": 1}, "mean_difference": -0.0767, "mean_absolute_difference_as_percent_of_the_mean_size": 6.3, "mean_absolute_difference_in_changes_between_members_as_percent_of_their_mean_size": 20.4}}}, {"quantity": "the reverse barrier, in eV", "methods_and_checks": [{"for": ["H that leaves", "a proton that strips its H"], "about": "Plane-wave PAW DFT, with waves that fade out about a cutoff of 510 eV and end at 561, the one k-point (¼, ¼, ¼) and 0.01 eV of Gaussian smearing. A learned potential proposed each route, and r²SCAN and HSE06 each relaxed its ends and its elastic band, unless a member's note says otherwise. The other hybrids are single points on HSE06's path, and the other functionals on r²SCAN's. Each member has its own lowest route, so the partner atoms can differ, as well as what the series changes. A route has a start and an end. Each is this route's own local minimum, with the reactants or the products side by side, and their lowest form can lie well under it. Against 10 measured activation energies of H₂'s reaction with dangling bonds and of the H's loss, with zero-point terms, HSE06 was 0.35 eV off on average (16% of their size). That missed our marks, but beat predicting no change between like cases. The others' mean misses were: HISS 0.36 eV (17%), r²SCAN 0.39 eV (18%). At the Si and Ge of a channel, its barriers counted from H₂ in the gas were on average 0.33 eV too low (21%), and its energies to free an H atom 0.48 eV too high (18%). Some of the measured barriers count from H₂ dissolved in the oxide, which could move that first error by 0.1 eV (6%) either way. Those are all in Si, SiGe, SiC or SiO₂, and no other material's, passivant's or step's energy was checked. On Al₂O₃ on GaN(0001): The disorder of so small a cell leaves a built-in field of about 0.9 V/nm in the film, in HSE06, which shifts its levels with depth. The Al₂O₃ has partly ordered, following the crystal, with its O in five planes, so it is no true glass, though its band edges are taken as the glass's."}, {"for": ["H₂"], "about": "Plane-wave PAW DFT, with waves that fade out about a cutoff of 510 eV and end at 561, the one k-point (¼, ¼, ¼) and 0.01 eV of Gaussian smearing. A learned potential proposed each route, and r²SCAN and HSE06 each relaxed its ends and its elastic band, unless a member's note says otherwise. The other hybrids are single points on HSE06's path, and the other functionals on r²SCAN's. Each member has its own lowest route, so the partner atoms can differ, as well as what the series changes. A route has a start and an end. Each is this route's own local minimum, with the reactants or the products side by side, and their lowest form can lie well under it. A site alone was relaxed once from the clean stack's structure, with no search for lower forms. Against 10 measured activation energies of H₂'s reaction with dangling bonds and of the H's loss, with zero-point terms, HSE06 was 0.35 eV off on average (16% of their size). That missed our marks, but beat predicting no change between like cases. The others' mean misses were: HISS 0.36 eV (17%), r²SCAN 0.39 eV (18%). At the Si and Ge of a channel, its barriers counted from H₂ in the gas were on average 0.33 eV too low (21%), and its energies to free an H atom 0.48 eV too high (18%). Some of the measured barriers count from H₂ dissolved in the oxide, which could move that first error by 0.1 eV (6%) either way. Those are all in Si, SiGe, SiC or SiO₂, and no other material's, passivant's or step's energy was checked. On Al₂O₃ on GaN(0001): The disorder of so small a cell leaves a built-in field of about 0.9 V/nm in the film, in HSE06, which shifts its levels with depth. The Al₂O₃ has partly ordered, following the crystal, with its O in five planes, so it is no true glass, though its band edges are taken as the glass's."}], "members": [{"member": "H that leaves", "note": "The step is H in the O vacancy → the vacancy + H on a nearby anion, in a cell of charge +1.", "HSE06": 1.28, "HISS": 1.41, "r²SCAN": 1.12}, {"member": "H₂", "note": "The step is the O vacancy + H₂ → 2 H on its cations.", "HSE06": 2.15, "HISS": 2.38, "r²SCAN": 2.14, "r²SCAN+rVV10": 2.11, "RPBE": 1.92}, {"member": "a proton that strips its H", "note": "The step is H in the O vacancy + H on a nearby anion → the vacancy + H₂, in a cell of charge +2.", "HSE06": 0.3, "HISS": 0.41, "r²SCAN": 0.23}], "agreement": {"margin": 0.05, "all methods": {"on_each_member's_sign": {"agree": 3, "disagree": 0}, "on_each_pair's_order": {"agree": 3, "disagree": 0}}, "HISS against HSE06": {"on_each_member's_sign": {"agree": 3, "disagree": 0}, "on_each_pair's_order": {"agree": 3, "disagree": 0}, "mean_difference": 0.157, "mean_absolute_difference_as_percent_of_the_mean_size": 12.6, "mean_absolute_difference_in_changes_between_members_as_percent_of_their_mean_size": 6.5}, "r²SCAN against HSE06": {"on_each_member's_sign": {"agree": 3, "disagree": 0}, "on_each_pair's_order": {"agree": 3, "disagree": 0}, "mean_difference": -0.08, "mean_absolute_difference_as_percent_of_the_mean_size": 6.4, "mean_absolute_difference_in_changes_between_members_as_percent_of_their_mean_size": 8.1}}}, {"quantity": "the reaction energy, in eV", "methods_and_checks": [{"for": ["H that leaves", "a proton that strips its H"], "about": "Plane-wave PAW DFT, with waves that fade out about a cutoff of 510 eV and end at 561, the one k-point (¼, ¼, ¼) and 0.01 eV of Gaussian smearing. A learned potential proposed each route, and r²SCAN and HSE06 each relaxed its ends and its elastic band, unless a member's note says otherwise. The other hybrids are single points on HSE06's path, and the other functionals on r²SCAN's. Each member has its own lowest route, so the partner atoms can differ, as well as what the series changes. A route has a start and an end. Each is this route's own local minimum, with the reactants or the products side by side, and their lowest form can lie well under it. Against 10 measured activation energies of H₂'s reaction with dangling bonds and of the H's loss, with zero-point terms, HSE06 was 0.35 eV off on average (16% of their size). That missed our marks, but beat predicting no change between like cases. The others' mean misses were: HISS 0.36 eV (17%), r²SCAN 0.39 eV (18%). At the Si and Ge of a channel, its barriers counted from H₂ in the gas were on average 0.33 eV too low (21%), and its energies to free an H atom 0.48 eV too high (18%). Some of the measured barriers count from H₂ dissolved in the oxide, which could move that first error by 0.1 eV (6%) either way. Those are all in Si, SiGe, SiC or SiO₂, and no other material's, passivant's or step's energy was checked. On Al₂O₃ on GaN(0001): The disorder of so small a cell leaves a built-in field of about 0.9 V/nm in the film, in HSE06, which shifts its levels with depth. The Al₂O₃ has partly ordered, following the crystal, with its O in five planes, so it is no true glass, though its band edges are taken as the glass's."}, {"for": ["H₂"], "about": "Plane-wave PAW DFT, with waves that fade out about a cutoff of 510 eV and end at 561, the one k-point (¼, ¼, ¼) and 0.01 eV of Gaussian smearing. A learned potential proposed each route, and r²SCAN and HSE06 each relaxed its ends and its elastic band, unless a member's note says otherwise. The other hybrids are single points on HSE06's path, and the other functionals on r²SCAN's. Each member has its own lowest route, so the partner atoms can differ, as well as what the series changes. A route has a start and an end. Each is this route's own local minimum, with the reactants or the products side by side, and their lowest form can lie well under it. A site alone was relaxed once from the clean stack's structure, with no search for lower forms. Against 10 measured activation energies of H₂'s reaction with dangling bonds and of the H's loss, with zero-point terms, HSE06 was 0.35 eV off on average (16% of their size). That missed our marks, but beat predicting no change between like cases. The others' mean misses were: HISS 0.36 eV (17%), r²SCAN 0.39 eV (18%). At the Si and Ge of a channel, its barriers counted from H₂ in the gas were on average 0.33 eV too low (21%), and its energies to free an H atom 0.48 eV too high (18%). Some of the measured barriers count from H₂ dissolved in the oxide, which could move that first error by 0.1 eV (6%) either way. Those are all in Si, SiGe, SiC or SiO₂, and no other material's, passivant's or step's energy was checked. On Al₂O₃ on GaN(0001): The disorder of so small a cell leaves a built-in field of about 0.9 V/nm in the film, in HSE06, which shifts its levels with depth. The Al₂O₃ has partly ordered, following the crystal, with its O in five planes, so it is no true glass, though its band edges are taken as the glass's."}], "members": [{"member": "H that leaves", "note": "The step is H in the O vacancy → the vacancy + H on a nearby anion, in a cell of charge +1.", "HSE06": 0.75, "HISS": 0.91, "r²SCAN": 0.94}, {"member": "H₂", "note": "The step is the O vacancy + H₂ → 2 H on its cations.", "HSE06": -1.1, "HISS": -1.28, "r²SCAN": -1.16, "r²SCAN+rVV10": -1.12, "RPBE": -0.84}, {"member": "a proton that strips its H", "note": "The step is H in the O vacancy + H on a nearby anion → the vacancy + H₂, in a cell of charge +2.", "HSE06": 0.88, "HISS": 0.89, "r²SCAN": 0.77}], "agreement": {"margin": 0.05, "all methods": {"on_each_member's_sign": {"agree": 3, "disagree": 0}, "on_each_pair's_order": {"agree": 2, "disagree": 1}}, "HISS against HSE06": {"on_each_member's_sign": {"agree": 3, "disagree": 0}, "on_each_pair's_order": {"agree": 2, "disagree": 0, "too_close_to_tell": 1}, "mean_difference": -0.00333, "mean_absolute_difference_as_percent_of_the_mean_size": 12.8, "mean_absolute_difference_in_changes_between_members_as_percent_of_their_mean_size": 17.2}, "r²SCAN against HSE06": {"on_each_member's_sign": {"agree": 3, "disagree": 0}, "on_each_pair's_order": {"agree": 2, "disagree": 1}, "mean_difference": 0.00667, "mean_absolute_difference_as_percent_of_the_mean_size": 13.2, "mean_absolute_difference_in_changes_between_members_as_percent_of_their_mean_size": 15.2}}}]}